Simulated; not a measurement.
{"formula": "K7O2Br3", "space_group": "I4/mmm", "property": "relaxed structure and formation energy", "method": {"name": "r²SCAN+rVV10", "program": "dft", "known_error": "On compounds with a large volume per atom in our tests, it missed measured formation enthalpies by 0.06 eV per atom and volumes by 1.7% on average. Its competing phases and elements may have used any of our builds. Put on one zero, their energies agreed within 0.13 meV per atom in nine of ten, but about one magnetic run in fifty ended in another state."}, "notes": ["A learned potential took the relaxation's first steps, and DFT finished it. No distortion of lower symmetry was looked for, except any that an order of spins or orbitals brings, so the crystal may be unstable against one.", "The hull is built from a list of measured and predicted phases of these elements, in the same method. Most of those were relaxed by a learned potential and then loosely by DFT, which in a few left the potential's cell as it was.", "A label such as K1 counts that element's sites, in the structure's order.", "The formation energy is relative to bcc K, O₂ molecules and solid Br₂.", "Our list of phases has no other structure of this formula, so none was compared.", "The gap in r²SCAN+rVV10 is typically 20 to 30% too narrow, by our tests."], "values": {"formation_energy_eV_per_atom": -1.601, "energy_above_hull_meV_per_atom": 1, "cohesive_energy_eV_per_atom": 2.98, "band_gap_eV": 1.3, "gap_is_direct": true, "least_direct_gap_eV": 1.3, "density_g_per_cm3": 2.6, "volume_Å3_per_atom": 29.06, "magnetic_order": "none", "dimensions_of_bonding": 3, "is_polar": false, "nearest_neighbours_Å": {"K–O": 2.52, "K–Br": 3.3}, "neighbours": {"K1": "2 O at 2.60 Å (180° apart), 8 K at 3.61 Å and 4 Br at 3.62 Å [KO₂Br₄ octahedron]", "K2": "1 O at 2.52 Å, 5 Br (1 at 3.30 and 4 at 3.63 Å) and 4 K at 3.63 Å [KOBr₅ octahedron, uneven bonds, angles 86 to 94°]", "K3": "2 O at 2.56 Å (177° apart), 4 Br (2 at 3.46 and 2 at 3.61 Å) and 8 K (2 at 3.61, 4 at 3.62 and 2 at 3.63 Å) [KO₂Br₄ octahedron, angles 87 to 95°]", "O": "6 K (1 at 2.52, 4 at 2.56 and 1 at 2.60 Å)", "Br1": "12 K (8 at 3.61 and 4 at 3.62 Å)", "Br2": "9 K (1 at 3.30, 4 at 3.46 and 4 at 3.63 Å)"}, "lowest_mixture_of_other_formulas": [{"formula": "K6OBr4", "space_group": "R-3c", "share_of_atoms": 0.688, "formation_energy_eV_per_atom": -1.779, "structure_is_by_analogy": true}, {"formula": "K2O", "space_group": "Fm-3m", "share_of_atoms": 0.312, "formation_energy_eV_per_atom": -1.214, "structure_is_from": "the Materials Project"}], "energy_above_that_mixture_meV_per_atom": 1}, "structure": {"cell": {"a": 5.123, "c": 26.571}, "sites": [["K", "2a", 0, 0, 0], ["K", "4e", 0, 0, 0.1926], ["K", "8g", 0, 0.5, 0.0956], ["O", "4e", 0, 0, 0.0979], ["Br", "2b", 0, 0, 0.5], ["Br", "4e", 0, 0, 0.3166]], "relaxed_in": "r²SCAN+rVV10", "before_relaxation": {"source": "a calculated one, made by putting other elements into a structure from the Materials Project or the Crystallography Open Database and relaxing it with the learned potential PET-OMat", "space_group": "I4/mmm", "cell": {"a": 5.256, "c": 27.206}, "sites": [["K", "2a", 0, 0, 0], ["K", "4e", 0, 0, 0.192], ["K", "8g", 0, 0.5, 0.0963], ["O", "4e", 0, 0, 0.0978], ["Br", "2b", 0, 0, 0.5], ["Br", "4e", 0, 0, 0.3155]]}}, "notes_on_the_results": {"notes": ["The relaxed crystal is itself among the listed phases, one from OQMD.", "No moments survive from a start with parallel spins.", "The band gap is direct, at Γ."]}, "run_times": {"relaxation_and_ground_state": ["The learned potential PET-MAD, first guess at the structure, which DFT may not use (12 atoms): 10 s on 4 vCPUs (AMD EPYC).", "r²SCAN+rVV10 single point, 2 runs (12 atoms): 15 s (25 k-points, spin-polarised) and 19 s (100 k-points) on 4 vCPUs (Intel Xeon).", "r²SCAN+rVV10 relaxation (12 atoms, 25 k-points, 5 steps): 24 s on 4 vCPUs (Intel Xeon).", "r²SCAN+rVV10 single point with band energies, 2 runs (12 atoms, 25 k-points): 11 s (bands at 3 k-points) and 17 s (bands at 31 k-points) on 4 vCPUs (Intel Xeon).", "Together these used 6.4 vCPU-minutes."]}}